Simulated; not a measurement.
{"formula": "AgHg2AsO4", "space_group": "Pbam", "property": "Bader charges", "method": {"name": "r²SCAN, with Bader's analysis of the density", "program": "our DFT code", "known_error": "In our tests on over 100 crystals, our DFT code's and VASP's mean charges of an element differed by 0.01 e in the median, and by about 0.3 e at most, in perchlorates, where our DFT code's match a calculation with all the electrons."}, "notes": ["A Bader charge is not an oxidation state: in a salt it's usually smaller, and in an alloy it also counts how the atoms share the space.", "Our own script averages the atoms' charges, and gives any maximum of the density on a bond between two like atoms of a non-metal or metalloid to those atoms.", "The values leave out spin–orbit coupling.", "The remaining notes are on the crystal's structure and ground state.", "r²SCAN puts Cu's and Ag's filled d levels too high, so such a compound's gap is typically 0.8 to 1.5 eV too narrow, and can close."], "structure": {"cell": {"a": 8.778, "b": 9.621, "c": 6.3}, "sites": [["Ag", "4g", 0.0296, 0.1445, 0], ["Hg", "8i", 0.2414, 0.969, 0.2099], ["As", "4h", 0.0366, 0.7124, 0.5], ["O", "4h", 0.119, 0.8718, 0.5], ["O", "4h", 0.1722, 0.5847, 0.5], ["O", "8i", 0.0617, 0.3029, 0.2706]], "relaxed_in": "r²SCAN", "starting_structure": "a measured one from the Crystallography Open Database"}, "values": {"mean_charges_e": {"Ag": 0.51, "Hg": 0.7, "As": 2.8, "O": -1.18}, "mean_basin_volumes_Å3": {"Ag": 19.7, "Hg": 22.9, "As": 7.9, "O": 14.9}}, "ground_state": {"method": "r²SCAN", "program": "our DFT code", "energy_above_hull_meV_per_atom": 0, "magnetic_order": "none"}, "run_times": {"this_property": ["Our DFT code, r²SCAN single point with Bader charges (32 atoms, 72 k-points): 21 s on 16 vCPUs (AMD EPYC)."]}}